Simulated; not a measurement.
{"material": "amorphous Al₀.₅Hf₀.₅O₁.₀₇N₀.₄₆ on GaN", "family": "amorphous insulators on GaN and silicon carbide", "design": {"channel": "GaN", "host": "Al", "guest": "Hf", "share": 0.5, "nitrogen": 0.3}, "what": "one periodic stack of amorphous Al₀.₅Hf₀.₅O₁.₀₇N₀.₄₆ and GaN(0001), with two interfaces", "formula": "Al24Ga120Hf24H18N144O57", "method": "Quenched from the melt with the learned potential PET-MAD, and partly relaxed in r²SCAN with the channel's inner planes held. The barriers use this stack's line-up, HSE06 edges for the channel, and dielectric-dependent PBE0 edges for the vibrating glass. The channel is two mirrored halves, whose backs are capped with hydrogen and face each other across a gap.", "check_against_measurements": {"summary": "Barriers for holes were compared with 18 photoemission values from three groups, mostly of simple oxides on GaN. A change of insulator within one group's values was 0.63 eV off, against 1.03 eV for predicting no change, but among the metal oxides alone it was hardly better than predicting no change. Barriers for electrons failed the same check (1.6 eV off, no better than no change), and oxynitrides, the interface's own dipole and the other properties are unchecked.", "properties": {"barrier for holes": {"bar": "missed, with an error in a change of 0.63 eV, where 0.5 was allowed and predicting no change gives 1.03", "least_change_taken_as_resolved": "0.65 eV"}}, "failed": {"barrier for electrons": "an error in a change of 1.63 eV, against a bar of 0.50 and 1.60 for predicting no change"}}, "known_limit": "Against 12 measured cases on GaN and SiC, ten of this method's conduction edges were within about 0.8 eV, as often high as low. MgO's was about 3 eV too low, and that of an oxide of Al and Ti 1.5 eV too high. So a change in the barrier for electrons between insulators was no better than predicting none.", "caveats": ["By our own rule, a cell is partly crystallised if its cations' strongest Bragg peak is over half a perfect crystal's. Glassy ones have 0.15 to 0.4 of it, and some lie between.", "The hybrid's gaps of these glasses can miss those of real films by about 2 eV either way. Silica's is 9.9 eV against a measured 8.9 (Afanas'ev and Stesmans, 2000), and MgO's barriers on GaN are 2.3 eV for holes and 0.1 for electrons, against a measured 1.2 and 2.8 (Supardan and colleagues, 2019)."], "against_photoemission": "This very pair wasn't compared. In the check's Al₂O₃ on GaN, the insulator's conduction edge over the channel's valence edge is 0.13 eV above the median of 3 series of measurements (whose values span 0.8 eV), and the barrier for holes is within 0.1 eV of the median of 2 series of measurements (whose values span 0.8 eV). In the check's Al₀.₆₄Ti₀.₃₆O₁.₆₈ on GaN, the insulator's conduction edge over the channel's valence edge is 1.55 eV above one group's measured value, and the barrier for holes is 0.66 eV above one group's measured value. In the check's HfO₂ on GaN, the barrier for holes is 0.31 eV above the median of 2 series of measurements (whose values span 1.3 eV). Nitrogen moves the valence edge, and this design may miss by another amount.", "quench_ps": 13.8, "partly_crystallised": false, "strongest_bragg_peak_of_the_cations": 0.244, "barriers_ev": {"electrons": 0.888, "holes": 0.732}, "r2scan_gap_at_one_k_point_ev": 1.903, "largest_force_left_ev_angstrom": 0.097, "structure_from_learned_potential": {"lattice_angstrom": [[9.567, 5.524, 0.0], [-9.567, 5.524, 0.0], [0.0, 0.0, 46.486]], "sites_fractional": [["Ga", 0.0015, 0.5023, 0.602], ["Ga", 0.1691, 0.835, 0.6027], ["Ga", 0.9986, 0.9977, 0.6038], ["Ga", 0.1729, 0.3355, 0.5994], ["Ga", 0.3389, 0.6683, 0.605], ["Ga", 0.3362, 0.1645, 0.6017], ["Ga", 0.5024, 0.5005, 0.6044], ["Ga", 0.6712, 0.8358, 0.6072], ["Ga", 0.505, 0.0039, 0.6025], ["Ga", 0.6747, 0.333, 0.6071], ["Ga", 0.8368, 0.6664, 0.6052], ["Ga", 0.8365, 0.1659, 0.6012], ["N", 0.1722, 0.6685, 0.5909], ["N", 0.3352, 0.9992, 0.5889], ["N", 0.1681, 0.165, 0.5893], ["N", 0.3385, 0.5046, 0.5891], ["N", 0.5035, 0.8333, 0.5906], ["N", 0.5058, 0.3334, 0.5909], ["N", 0.6699, 0.6688, 0.5914], ["N", 0.8323, 0.9977, 0.5891], ["N", 0.6715, 0.1688, 0.5891], ["N", 0.835, 0.501, 0.5897], ["N", 0.0018, 0.8316, 0.5894], ["N", 0.0042, 0.3358, 0.589], ["Ga", 0.1681, 0.6672, 0.548], ["Ga", 0.3336, 0.9997, 0.5471], ["Ga", 0.1663, 0.1652, 0.5472], ["Ga", 0.3353, 0.5019, 0.5473], ["Ga", 0.5013, 0.8331, 0.5484], ["Ga", 0.502, 0.334, 0.5484], ["Ga", 0.6676, 0.6678, 0.5488], ["Ga", 0.8323, 0.9985, 0.5477], ["Ga", 0.6671, 0.1677, 0.5476], ["Ga", 0.8324, 0.5, 0.548], ["Ga", 0.9995, 0.8324, 0.5478], ["Ga", 0.9998, 0.3336, 0.5469], ["N", 0.0, 0.5, 0.5339], ["N", 0.1667, 0.8333, 0.5339], ["N", 0.0, 0.0, 0.5339], ["N", 0.1667, 0.3333, 0.5339], ["N", 0.3333, 0.6667, 0.5339], ["N", 0.3333, 0.1667, 0.5339], ["N", 0.5, 0.5, 0.5339], ["N", 0.6667, 0.8333, 0.5339], ["N", 0.5, 0.0, 0.5339], ["N", 0.6667, 0.3333, 0.5339], ["N", 0.8333, 0.6667, 0.5339], ["N", 0.8333, 0.1667, 0.5339], ["Ga", 0.0, 0.5, 0.4918], ["Ga", 0.1667, 0.8333, 0.4918], ["Ga", 0.0, 0.0, 0.4918], ["Ga", 0.1667, 0.3333, 0.4918], ["Ga", 0.3333, 0.6667, 0.4918], ["Ga", 0.3333, 0.1667, 0.4918], ["Ga", 0.5, 0.5, 0.4918], ["Ga", 0.6667, 0.8333, 0.4918], ["Ga", 0.5, 0.0, 0.4918], ["Ga", 0.6667, 0.3333, 0.4918], ["Ga", 0.8333, 0.6667, 0.4918], ["Ga", 0.8333, 0.1667, 0.4918], ["N", 0.1667, 0.6667, 0.4781], ["N", 0.3333, 1.0, 0.4781], ["N", 0.1667, 0.1667, 0.4781], ["N", 0.3333, 0.5, 0.4781], ["N", 0.5, 0.8333, 0.4781], ["N", 0.5, 0.3333, 0.4781], ["N", 0.6667, 0.6667, 0.4781], ["N", 0.8333, 1.0, 0.4781], ["N", 0.6667, 0.1667, 0.4781], ["N", 0.8333, 0.5, 0.4781], ["N", 0.0, 0.8333, 0.4781], ["N", 1.0, 0.3333, 0.4781], ["Ga", 0.1667, 0.6667, 0.436], ["Ga", 0.3333, 1.0, 0.436], ["Ga", 0.1667, 0.1667, 0.436], ["Ga", 0.3333, 0.5, 0.436], ["Ga", 0.5, 0.8333, 0.436], ["Ga", 0.5, 0.3333, 0.436], ["Ga", 0.6667, 0.6667, 0.436], ["Ga", 0.8333, 1.0, 0.436], ["Ga", 0.6667, 0.1667, 0.436], ["Ga", 0.8333, 0.5, 0.436], ["Ga", 0.0, 0.8333, 0.436], ["Ga", 1.0, 0.3333, 0.436], ["N", 0.0, 0.5, 0.4222], ["N", 0.1667, 0.8333, 0.4222], ["N", 0.0, 0.0, 0.4222], ["N", 0.1667, 0.3333, 0.4222], ["N", 0.3333, 0.6667, 0.4222], ["N", 0.3333, 0.1667, 0.4222], ["N", 0.5, 0.5, 0.4222], ["N", 0.6667, 0.8333, 0.4222], ["N", 0.5, 0.0, 0.4222], ["N", 0.6667, 0.3333, 0.4222], ["N", 0.8333, 0.6667, 0.4222], ["N", 0.8333, 0.1667, 0.4222], ["Ga", 0.0, 0.5, 0.3801], ["Ga", 0.1667, 0.8333, 0.3801], ["Ga", 0.0, 0.0, 0.3801], ["Ga", 0.1667, 0.3333, 0.3801], ["Ga", 0.3333, 0.6667, 0.3801], ["Ga", 0.3333, 0.1667, 0.3801], ["Ga", 0.5, 0.5, 0.3801], ["Ga", 0.6667, 0.8333, 0.3801], ["Ga", 0.5, 0.0, 0.3801], ["Ga", 0.6667, 0.3333, 0.3801], ["Ga", 0.8333, 0.6667, 0.3801], ["Ga", 0.8333, 0.1667, 0.3801], ["N", 0.1667, 0.6667, 0.3663], ["N", 0.3333, 1.0, 0.3663], ["N", 0.1667, 0.1667, 0.3663], ["N", 0.3333, 0.5, 0.3663], ["N", 0.5, 0.8333, 0.3663], ["N", 0.5, 0.3333, 0.3663], ["N", 0.6667, 0.6667, 0.3663], ["N", 0.8333, 1.0, 0.3663], ["N", 0.6667, 0.1667, 0.3663], ["N", 0.8333, 0.5, 0.3663], ["N", 0.0, 0.8333, 0.3663], ["N", 1.0, 0.3333, 0.3663], ["H", 0.3333, 1.0, 0.3444], ["H", 0.1667, 0.1667, 0.3444], ["H", 0.3333, 0.5, 0.3444], ["H", 0.5, 0.8333, 0.3444], ["H", 0.6667, 0.6667, 0.3444], ["H", 0.6667, 0.1667, 0.3444], ["H", 0.8333, 0.5, 0.3444], ["H", 0.0, 0.8333, 0.3444], ["H", 1.0, 0.3333, 0.3444], ["Ga", 0.999, 0.4998, 0.0027], ["Ga", 0.1669, 0.8358, 0.9975], ["Ga", 0.0041, 0.004, 0.0001], ["Ga", 0.1716, 0.3386, 0.9989], ["Ga", 0.3287, 0.6694, 0.0005], ["Ga", 0.331, 0.1655, 0.9986], ["Ga", 0.5, 0.5063, 0.9999], ["Ga", 0.6665, 0.8293, 0.003], ["Ga", 0.499, 0.0018, 0.0005], ["Ga", 0.6629, 0.3323, 0.0021], ["Ga", 0.8319, 0.6634, 0.0001], ["Ga", 0.8302, 0.1609, 0.9976], ["N", 0.1625, 0.6693, 0.0149], ["N", 0.3314, 0.0004, 0.0139], ["N", 0.1677, 0.1702, 0.0136], ["N", 0.3334, 0.5037, 0.0143], ["N", 0.5, 0.8345, 0.0135], ["N", 0.4965, 0.3347, 0.0136], ["N", 0.6674, 0.6635, 0.0154], ["N", 0.8346, 0.0012, 0.0137], ["N", 0.6705, 0.1683, 0.0135], ["N", 0.8309, 0.4979, 0.0148], ["N", 0.9982, 0.8336, 0.0125], ["N", 0.998, 0.329, 0.0118], ["Ga", 0.1667, 0.6681, 0.0562], ["Ga", 0.3325, 1.0, 0.0555], ["Ga", 0.1674, 0.1674, 0.0555], ["Ga", 0.3334, 0.5003, 0.0559], ["Ga", 0.4995, 0.8334, 0.0559], ["Ga", 0.4987, 0.3333, 0.0556], ["Ga", 0.6667, 0.6654, 0.0566], ["Ga", 0.8343, 0.001, 0.0558], ["Ga", 0.6678, 0.1667, 0.0558], ["Ga", 0.8329, 0.5001, 0.0565], ["Ga", 0.0003, 0.8333, 0.0551], ["Ga", 0.9998, 0.3318, 0.0552], ["N", 0.0, 0.5, 0.0696], ["N", 0.1667, 0.8333, 0.0696], ["N", 0.0, 0.0, 0.0696], ["N", 0.1667, 0.3333, 0.0696], ["N", 0.3333, 0.6667, 0.0696], ["N", 0.3333, 0.1667, 0.0696], ["N", 0.5, 0.5, 0.0696], ["N", 0.6667, 0.8333, 0.0696], ["N", 0.5, 0.0, 0.0696], ["N", 0.6667, 0.3333, 0.0696], ["N", 0.8333, 0.6667, 0.0696], ["N", 0.8333, 0.1667, 0.0696], ["Ga", 0.0, 0.5, 0.1117], ["Ga", 0.1667, 0.8333, 0.1117], ["Ga", 0.0, 0.0, 0.1117], ["Ga", 0.1667, 0.3333, 0.1117], ["Ga", 0.3333, 0.6667, 0.1117], ["Ga", 0.3333, 0.1667, 0.1117], ["Ga", 0.5, 0.5, 0.1117], ["Ga", 0.6667, 0.8333, 0.1117], ["Ga", 0.5, 0.0, 0.1117], ["Ga", 0.6667, 0.3333, 0.1117], ["Ga", 0.8333, 0.6667, 0.1117], ["Ga", 0.8333, 0.1667, 0.1117], ["N", 0.1667, 0.6667, 0.1255], ["N", 0.3333, 1.0, 0.1255], ["N", 0.1667, 0.1667, 0.1255], ["N", 0.3333, 0.5, 0.1255], ["N", 0.5, 0.8333, 0.1255], ["N", 0.5, 0.3333, 0.1255], ["N", 0.6667, 0.6667, 0.1255], ["N", 0.8333, 1.0, 0.1255], ["N", 0.6667, 0.1667, 0.1255], ["N", 0.8333, 0.5, 0.1255], ["N", 0.0, 0.8333, 0.1255], ["N", 1.0, 0.3333, 0.1255], ["Ga", 0.1667, 0.6667, 0.1676], ["Ga", 0.3333, 1.0, 0.1676], ["Ga", 0.1667, 0.1667, 0.1676], ["Ga", 0.3333, 0.5, 0.1676], ["Ga", 0.5, 0.8333, 0.1676], ["Ga", 0.5, 0.3333, 0.1676], ["Ga", 0.6667, 0.6667, 0.1676], ["Ga", 0.8333, 1.0, 0.1676], ["Ga", 0.6667, 0.1667, 0.1676], ["Ga", 0.8333, 0.5, 0.1676], ["Ga", 0.0, 0.8333, 0.1676], ["Ga", 1.0, 0.3333, 0.1676], ["N", 0.0, 0.5, 0.1814], ["N", 0.1667, 0.8333, 0.1814], ["N", 0.0, 0.0, 0.1814], ["N", 0.1667, 0.3333, 0.1814], ["N", 0.3333, 0.6667, 0.1814], ["N", 0.3333, 0.1667, 0.1814], ["N", 0.5, 0.5, 0.1814], ["N", 0.6667, 0.8333, 0.1814], ["N", 0.5, 0.0, 0.1814], ["N", 0.6667, 0.3333, 0.1814], ["N", 0.8333, 0.6667, 0.1814], ["N", 0.8333, 0.1667, 0.1814], ["Ga", 0.0, 0.5, 0.2235], ["Ga", 0.1667, 0.8333, 0.2235], ["Ga", 0.0, 0.0, 0.2235], ["Ga", 0.1667, 0.3333, 0.2235], ["Ga", 0.3333, 0.6667, 0.2235], ["Ga", 0.3333, 0.1667, 0.2235], ["Ga", 0.5, 0.5, 0.2235], ["Ga", 0.6667, 0.8333, 0.2235], ["Ga", 0.5, 0.0, 0.2235], ["Ga", 0.6667, 0.3333, 0.2235], ["Ga", 0.8333, 0.6667, 0.2235], ["Ga", 0.8333, 0.1667, 0.2235], ["N", 0.1667, 0.6667, 0.2372], ["N", 0.3333, 1.0, 0.2372], ["N", 0.1667, 0.1667, 0.2372], ["N", 0.3333, 0.5, 0.2372], ["N", 0.5, 0.8333, 0.2372], ["N", 0.5, 0.3333, 0.2372], ["N", 0.6667, 0.6667, 0.2372], ["N", 0.8333, 1.0, 0.2372], ["N", 0.6667, 0.1667, 0.2372], ["N", 0.8333, 0.5, 0.2372], ["N", 0.0, 0.8333, 0.2372], ["N", 1.0, 0.3333, 0.2372], ["H", 0.3333, 1.0, 0.2592], ["H", 0.1667, 0.1667, 0.2592], ["H", 0.3333, 0.5, 0.2592], ["H", 0.5, 0.8333, 0.2592], ["H", 0.6667, 0.6667, 0.2592], ["H", 0.6667, 0.1667, 0.2592], ["H", 0.8333, 0.5, 0.2592], ["H", 0.0, 0.8333, 0.2592], ["H", 1.0, 0.3333, 0.2592], ["Hf", 0.3083, 0.5398, 0.6798], ["O", 0.5603, 0.0015, 0.7411], ["Al", 0.2959, 0.8528, 0.8331], ["N", 0.7762, 0.0545, 0.7928], ["O", 0.547, 0.1707, 0.7909], ["Hf", 0.9679, 0.179, 0.7697], ["O", 0.5099, 0.6578, 0.6971], ["Hf", 0.6482, 0.7481, 0.8865], ["N", 0.6498, 0.4919, 0.697], ["O", 0.6516, 0.3447, 0.961], ["O", 0.8113, 0.1126, 0.9559], ["Hf", 0.0156, 0.4484, 0.7231], ["N", 0.4323, 0.6976, 0.7516], ["O", 0.009, 0.0339, 0.9595], ["N", 0.6486, 0.8887, 0.8561], ["Al", 0.4252, 0.2189, 0.7734], ["O", 0.4238, 0.8526, 0.8045], ["N", 0.4748, 0.4851, 0.6452], ["N", 0.84, 0.6511, 0.6469], ["O", 0.8617, 0.6843, 0.8495], ["O", 0.9894, 0.1828, 0.9112], ["N", 0.8808, 0.2382, 0.7361], ["Hf", 0.4801, 0.4079, 0.8831], ["O", 0.6904, 0.6491, 0.7458], ["Al", 0.2724, 0.0021, 0.9383], ["O", 0.6721, 0.0687, 0.9042], ["O", 0.0843, 0.2668, 0.8033], ["N", 0.3104, 0.3292, 0.6935], ["Hf", 0.0568, 0.7197, 0.7697], ["O", 0.1618, 0.3824, 0.7464], ["Al", 0.8528, 0.4949, 0.6603], ["Hf", 0.5007, 0.2189, 0.8324], ["Hf", 0.178, 0.5215, 0.8667], ["O", 0.795, 0.8435, 0.9171], ["O", 0.3224, 0.1603, 0.643], ["O", 0.9172, 0.5363, 0.6983], ["Al", 0.691, 0.6667, 0.9434], ["O", 0.3247, 0.3732, 0.9104], ["O", 0.1833, 0.3481, 0.6409], ["Hf", 0.3501, 0.5467, 0.9363], ["O", 0.6447, 0.3842, 0.86], ["N", 0.9702, 0.9745, 0.6431], ["O", 0.6908, 0.7531, 0.8102], ["O", 0.3335, 0.1431, 0.7416], ["Al", 0.8368, 0.0127, 0.6607], ["Hf", 0.481, 0.3168, 0.7107], ["O", 0.129, 0.5885, 0.7604], ["N", 0.2939, 0.6542, 0.9612], ["O", 0.547, 0.3675, 0.7534], ["O", 0.6796, 0.4935, 0.8045], ["O", 0.9783, 0.5046, 0.9626], ["O", 0.528, 0.3037, 0.9137], ["N", 0.7147, 0.3298, 0.6463], ["O", 0.3588, 0.6826, 0.6469], ["N", 0.4479, 0.0272, 0.8487], ["Al", 0.2719, 0.5446, 0.7668], ["O", 0.7072, 0.0787, 0.6847], ["O", 0.7068, 0.8152, 0.965], ["O", 0.5141, 0.0386, 0.9624], ["N", 0.3929, 0.9946, 0.9085], ["Hf", 0.4662, 0.6966, 0.8261], ["N", 0.1687, 0.8393, 0.9569], ["O", 0.501, 0.1702, 0.6891], ["Al", 0.5071, 0.8569, 0.6592], ["Hf", 0.3364, 0.0009, 0.6676], ["Hf", 0.803, 0.9475, 0.8251], ["Hf", 0.1363, 0.6587, 0.94], ["Hf", 0.8456, 0.52, 0.8755], ["O", 0.3544, 0.2092, 0.8641], ["O", 0.2156, 0.3713, 0.8564], ["Al", 0.4886, 0.3469, 0.9485], ["O", 0.9989, 0.8357, 0.7465], ["Hf", 0.6444, 0.6265, 0.667], ["O", 0.8814, 0.1743, 0.6411], ["O", 0.1923, 0.552, 0.9083], ["N", 0.0472, 0.0802, 0.745], ["N", 0.5412, 0.5828, 0.8539], ["O", 0.8596, 0.5598, 0.7535], ["N", 0.0081, 0.997, 0.8331], ["O", 0.7299, 0.9027, 0.7301], ["O", 0.1713, 0.8536, 0.6436], ["N", 0.511, 0.5213, 0.958], ["O", 0.2294, 0.6225, 0.7075], ["Al", 0.3234, 0.3135, 0.6541], ["N", 0.3477, 0.2224, 0.8074], ["Al", 0.1699, 0.9885, 0.736], ["Hf", 0.155, 0.193, 0.9312], ["O", 0.9307, 0.5896, 0.9131], ["Al", 0.8246, 0.476, 0.9436], ["Al", 0.8434, 0.1921, 0.9201], ["O", 0.4878, 0.7269, 0.9075], ["Al", 0.6884, 0.6108, 0.8297], ["N", 0.3298, 0.7226, 0.8543], ["Al", 0.0184, 0.3374, 0.6525], ["Al", 0.5878, 0.72, 0.7334], ["Al", 0.0317, 0.846, 0.8386], ["Al", 0.8104, 0.6067, 0.7175], ["O", 0.4094, 0.8775, 0.6895], ["O", 0.1151, 0.7891, 0.8106], ["N", 0.0781, 0.3757, 0.6891], ["N", 0.3326, 0.1762, 0.9576], ["Hf", 0.182, 0.2108, 0.8299], ["O", 0.6503, 0.5768, 0.9063], ["O", 0.1963, 0.3566, 0.9587], ["Hf", 0.5761, 0.1541, 0.929], ["N", 0.667, 0.8449, 0.6496], ["Hf", 0.0004, 0.8438, 0.6649], ["Hf", 0.3569, 0.8036, 0.7296], ["Hf", 0.1097, 0.2317, 0.7116], ["Al", 0.9007, 0.9214, 0.725], ["Al", 0.6892, 0.5192, 0.768], ["O", 0.9864, 0.4887, 0.8584], ["O", 0.859, 0.775, 0.6998], ["Al", 0.6341, 0.1657, 0.6645], ["O", 0.1711, 0.9603, 0.6968], ["N", 0.5011, 0.0095, 0.6427], ["Hf", 0.4979, 0.9227, 0.8801], ["O", 0.179, 0.8852, 0.8597], ["O", 0.2372, 0.8689, 0.7503], ["O", 0.1879, 0.0501, 0.9091], ["O", 0.0022, 0.4846, 0.6425], ["O", 0.7961, 0.3231, 0.9204], ["Al", 0.7288, 0.0675, 0.7218], ["Hf", 0.5799, 0.0124, 0.7835], ["Al", 0.2947, 0.036, 0.8809], ["O", 0.3244, 0.5491, 0.8025], ["O", 0.9392, 0.0518, 0.6942], ["O", 0.8088, 0.6233, 0.96], ["Al", 0.8359, 0.9637, 0.9463]]}, "structure_after_r2scan": {"lattice_angstrom": [[9.567, 5.524, 0.0], [-9.567, 5.524, 0.0], [0.0, 0.0, 46.486]], "sites_fractional": [["Ga", 0.0009, 0.5018, 0.602], ["Ga", 0.1679, 0.8347, 0.6026], ["Ga", 0.9974, 0.9971, 0.6039], ["Ga", 0.1722, 0.336, 0.5997], ["Ga", 0.3379, 0.6679, 0.6048], ["Ga", 0.3355, 0.1645, 0.6017], ["Ga", 0.5011, 0.4997, 0.6043], ["Ga", 0.6699, 0.8353, 0.6071], ["Ga", 0.5035, 0.0033, 0.6025], ["Ga", 0.6742, 0.3318, 0.607], ["Ga", 0.8353, 0.6648, 0.6051], ["Ga", 0.8359, 0.1653, 0.6013], ["N", 0.1713, 0.6683, 0.5908], ["N", 0.334, 0.9991, 0.5889], ["N", 0.1675, 0.1655, 0.5895], ["N", 0.3373, 0.5043, 0.589], ["N", 0.5025, 0.8329, 0.5906], ["N", 0.505, 0.3329, 0.5908], ["N", 0.669, 0.6682, 0.5913], ["N", 0.8319, 0.9974, 0.5891], ["N", 0.6709, 0.1678, 0.5891], ["N", 0.8346, 0.4999, 0.5896], ["N", 0.0008, 0.8312, 0.5895], ["N", 0.0037, 0.3355, 0.5891], ["Ga", 0.1679, 0.6672, 0.548], ["Ga", 0.3334, 0.9998, 0.5472], ["Ga", 0.1662, 0.1654, 0.5474], ["Ga", 0.3351, 0.5019, 0.5473], ["Ga", 0.5012, 0.8332, 0.5484], ["Ga", 0.5019, 0.334, 0.5485], ["Ga", 0.6675, 0.6678, 0.5488], ["Ga", 0.8322, 0.9985, 0.5477], ["Ga", 0.6671, 0.1676, 0.5476], ["Ga", 0.8323, 0.4999, 0.548], ["Ga", 0.9993, 0.8324, 0.5479], ["Ga", 0.9999, 0.3336, 0.547], ["N", 0.0, 0.5, 0.5339], ["N", 0.1667, 0.8333, 0.5339], ["N", 0.0, 0.0, 0.5339], ["N", 0.1667, 0.3333, 0.5339], ["N", 0.3333, 0.6667, 0.5339], ["N", 0.3333, 0.1667, 0.5339], ["N", 0.5, 0.5, 0.5339], ["N", 0.6667, 0.8333, 0.5339], ["N", 0.5, 0.0, 0.5339], ["N", 0.6667, 0.3333, 0.5339], ["N", 0.8333, 0.6667, 0.5339], ["N", 0.8333, 0.1667, 0.5339], ["Ga", 0.0, 0.5, 0.4918], ["Ga", 0.1667, 0.8333, 0.4918], ["Ga", 0.0, 0.0, 0.4918], ["Ga", 0.1667, 0.3333, 0.4918], ["Ga", 0.3333, 0.6667, 0.4918], ["Ga", 0.3333, 0.1667, 0.4918], ["Ga", 0.5, 0.5, 0.4918], ["Ga", 0.6667, 0.8333, 0.4918], ["Ga", 0.5, 0.0, 0.4918], ["Ga", 0.6667, 0.3333, 0.4918], ["Ga", 0.8333, 0.6667, 0.4918], ["Ga", 0.8333, 0.1667, 0.4918], ["N", 0.1667, 0.6667, 0.4781], ["N", 0.3333, 1.0, 0.4781], ["N", 0.1667, 0.1667, 0.4781], ["N", 0.3333, 0.5, 0.4781], ["N", 0.5, 0.8333, 0.4781], ["N", 0.5, 0.3333, 0.4781], ["N", 0.6667, 0.6667, 0.4781], ["N", 0.8333, 1.0, 0.4781], ["N", 0.6667, 0.1667, 0.4781], ["N", 0.8333, 0.5, 0.4781], ["N", 0.0, 0.8333, 0.4781], ["N", 1.0, 0.3333, 0.4781], ["Ga", 0.1667, 0.6667, 0.436], ["Ga", 0.3333, 1.0, 0.436], ["Ga", 0.1667, 0.1667, 0.436], ["Ga", 0.3333, 0.5, 0.436], ["Ga", 0.5, 0.8333, 0.436], ["Ga", 0.5, 0.3333, 0.436], ["Ga", 0.6667, 0.6667, 0.436], ["Ga", 0.8333, 1.0, 0.436], ["Ga", 0.6667, 0.1667, 0.436], ["Ga", 0.8333, 0.5, 0.436], ["Ga", 0.0, 0.8333, 0.436], ["Ga", 1.0, 0.3333, 0.436], ["N", 0.0, 0.5, 0.4222], ["N", 0.1667, 0.8333, 0.4222], ["N", 0.0, 0.0, 0.4222], ["N", 0.1667, 0.3333, 0.4222], ["N", 0.3333, 0.6667, 0.4222], ["N", 0.3333, 0.1667, 0.4222], ["N", 0.5, 0.5, 0.4222], ["N", 0.6667, 0.8333, 0.4222], ["N", 0.5, 0.0, 0.4222], ["N", 0.6667, 0.3333, 0.4222], ["N", 0.8333, 0.6667, 0.4222], ["N", 0.8333, 0.1667, 0.4222], ["Ga", 0.0, 0.5, 0.3801], ["Ga", 0.1667, 0.8333, 0.3801], ["Ga", 0.0, 0.0, 0.3801], ["Ga", 0.1667, 0.3333, 0.3801], ["Ga", 0.3333, 0.6667, 0.3801], ["Ga", 0.3333, 0.1667, 0.3801], ["Ga", 0.5, 0.5, 0.3801], ["Ga", 0.6667, 0.8333, 0.3801], ["Ga", 0.5, 0.0, 0.3801], ["Ga", 0.6667, 0.3333, 0.3801], ["Ga", 0.8333, 0.6667, 0.3801], ["Ga", 0.8333, 0.1667, 0.3801], ["N", 0.1667, 0.6667, 0.3663], ["N", 0.3333, 1.0, 0.3663], ["N", 0.1667, 0.1667, 0.3663], ["N", 0.3333, 0.5, 0.3663], ["N", 0.5, 0.8333, 0.3663], ["N", 0.5, 0.3333, 0.3663], ["N", 0.6667, 0.6667, 0.3663], ["N", 0.8333, 1.0, 0.3663], ["N", 0.6667, 0.1667, 0.3663], ["N", 0.8333, 0.5, 0.3663], ["N", 0.0, 0.8333, 0.3663], ["N", 1.0, 0.3333, 0.3663], ["H", 0.3333, 1.0, 0.3444], ["H", 0.1667, 0.1667, 0.3444], ["H", 0.3333, 0.5, 0.3444], ["H", 0.5, 0.8333, 0.3444], ["H", 0.6667, 0.6667, 0.3444], ["H", 0.6667, 0.1667, 0.3444], ["H", 0.8333, 0.5, 0.3444], ["H", 0.0, 0.8333, 0.3444], ["H", 1.0, 0.3333, 0.3444], ["Ga", 0.9975, 0.4987, 0.0029], ["Ga", 0.1649, 0.8339, 0.9977], ["Ga", 0.0014, 0.0017, 0.0007], ["Ga", 0.1692, 0.3368, 0.9991], ["Ga", 0.3273, 0.6679, 0.9999], ["Ga", 0.3285, 0.1639, 0.9987], ["Ga", 0.4996, 0.5069, 0.9992], ["Ga", 0.6683, 0.831, 0.0019], ["Ga", 0.4971, 0.001, 0.0006], ["Ga", 0.6616, 0.3315, 0.0022], ["Ga", 0.8303, 0.6625, 0.0], ["Ga", 0.8285, 0.1591, 0.9982], ["N", 0.1619, 0.668, 0.0148], ["N", 0.3297, 0.9994, 0.014], ["N", 0.1661, 0.1692, 0.0138], ["N", 0.3324, 0.5024, 0.014], ["N", 0.4999, 0.8338, 0.0129], ["N", 0.4952, 0.3344, 0.0133], ["N", 0.6664, 0.6639, 0.015], ["N", 0.8339, 0.0006, 0.0143], ["N", 0.6684, 0.1674, 0.0136], ["N", 0.8294, 0.4971, 0.0149], ["N", 0.9967, 0.8318, 0.0128], ["N", 0.9969, 0.3284, 0.0122], ["Ga", 0.1667, 0.668, 0.0561], ["Ga", 0.3322, 0.9998, 0.0555], ["Ga", 0.1672, 0.1674, 0.0556], ["Ga", 0.3334, 0.5003, 0.0556], ["Ga", 0.4996, 0.8332, 0.0555], ["Ga", 0.4984, 0.3335, 0.0555], ["Ga", 0.6665, 0.6656, 0.0563], ["Ga", 0.8339, 0.0006, 0.056], ["Ga", 0.6675, 0.1667, 0.0558], ["Ga", 0.8327, 0.5001, 0.0565], ["Ga", 1.0, 0.833, 0.0552], ["Ga", 0.9997, 0.3317, 0.0552], ["N", 0.0, 0.5, 0.0696], ["N", 0.1667, 0.8333, 0.0696], ["N", 0.0, 0.0, 0.0696], ["N", 0.1667, 0.3333, 0.0696], ["N", 0.3333, 0.6667, 0.0696], ["N", 0.3333, 0.1667, 0.0696], ["N", 0.5, 0.5, 0.0696], ["N", 0.6667, 0.8333, 0.0696], ["N", 0.5, 0.0, 0.0696], ["N", 0.6667, 0.3333, 0.0696], ["N", 0.8333, 0.6667, 0.0696], ["N", 0.8333, 0.1667, 0.0696], ["Ga", 0.0, 0.5, 0.1117], ["Ga", 0.1667, 0.8333, 0.1117], ["Ga", 0.0, 0.0, 0.1117], ["Ga", 0.1667, 0.3333, 0.1117], ["Ga", 0.3333, 0.6667, 0.1117], ["Ga", 0.3333, 0.1667, 0.1117], ["Ga", 0.5, 0.5, 0.1117], ["Ga", 0.6667, 0.8333, 0.1117], ["Ga", 0.5, 0.0, 0.1117], ["Ga", 0.6667, 0.3333, 0.1117], ["Ga", 0.8333, 0.6667, 0.1117], ["Ga", 0.8333, 0.1667, 0.1117], ["N", 0.1667, 0.6667, 0.1255], ["N", 0.3333, 1.0, 0.1255], ["N", 0.1667, 0.1667, 0.1255], ["N", 0.3333, 0.5, 0.1255], ["N", 0.5, 0.8333, 0.1255], ["N", 0.5, 0.3333, 0.1255], ["N", 0.6667, 0.6667, 0.1255], ["N", 0.8333, 1.0, 0.1255], ["N", 0.6667, 0.1667, 0.1255], ["N", 0.8333, 0.5, 0.1255], ["N", 0.0, 0.8333, 0.1255], ["N", 1.0, 0.3333, 0.1255], ["Ga", 0.1667, 0.6667, 0.1676], ["Ga", 0.3333, 1.0, 0.1676], ["Ga", 0.1667, 0.1667, 0.1676], ["Ga", 0.3333, 0.5, 0.1676], ["Ga", 0.5, 0.8333, 0.1676], ["Ga", 0.5, 0.3333, 0.1676], ["Ga", 0.6667, 0.6667, 0.1676], ["Ga", 0.8333, 1.0, 0.1676], ["Ga", 0.6667, 0.1667, 0.1676], ["Ga", 0.8333, 0.5, 0.1676], ["Ga", 0.0, 0.8333, 0.1676], ["Ga", 1.0, 0.3333, 0.1676], ["N", 0.0, 0.5, 0.1814], ["N", 0.1667, 0.8333, 0.1814], ["N", 0.0, 0.0, 0.1814], ["N", 0.1667, 0.3333, 0.1814], ["N", 0.3333, 0.6667, 0.1814], ["N", 0.3333, 0.1667, 0.1814], ["N", 0.5, 0.5, 0.1814], ["N", 0.6667, 0.8333, 0.1814], ["N", 0.5, 0.0, 0.1814], ["N", 0.6667, 0.3333, 0.1814], ["N", 0.8333, 0.6667, 0.1814], ["N", 0.8333, 0.1667, 0.1814], ["Ga", 0.0, 0.5, 0.2235], ["Ga", 0.1667, 0.8333, 0.2235], ["Ga", 0.0, 0.0, 0.2235], ["Ga", 0.1667, 0.3333, 0.2235], ["Ga", 0.3333, 0.6667, 0.2235], ["Ga", 0.3333, 0.1667, 0.2235], ["Ga", 0.5, 0.5, 0.2235], ["Ga", 0.6667, 0.8333, 0.2235], ["Ga", 0.5, 0.0, 0.2235], ["Ga", 0.6667, 0.3333, 0.2235], ["Ga", 0.8333, 0.6667, 0.2235], ["Ga", 0.8333, 0.1667, 0.2235], ["N", 0.1667, 0.6667, 0.2372], ["N", 0.3333, 1.0, 0.2372], ["N", 0.1667, 0.1667, 0.2372], ["N", 0.3333, 0.5, 0.2372], ["N", 0.5, 0.8333, 0.2372], ["N", 0.5, 0.3333, 0.2372], ["N", 0.6667, 0.6667, 0.2372], ["N", 0.8333, 1.0, 0.2372], ["N", 0.6667, 0.1667, 0.2372], ["N", 0.8333, 0.5, 0.2372], ["N", 0.0, 0.8333, 0.2372], ["N", 1.0, 0.3333, 0.2372], ["H", 0.3333, 1.0, 0.2592], ["H", 0.1667, 0.1667, 0.2592], ["H", 0.3333, 0.5, 0.2592], ["H", 0.5, 0.8333, 0.2592], ["H", 0.6667, 0.6667, 0.2592], ["H", 0.6667, 0.1667, 0.2592], ["H", 0.8333, 0.5, 0.2592], ["H", 0.0, 0.8333, 0.2592], ["H", 1.0, 0.3333, 0.2592], ["Hf", 0.3025, 0.5376, 0.6795], ["O", 0.5536, 0.9969, 0.7405], ["Al", 0.2874, 0.8475, 0.8331], ["N", 0.7666, 0.0494, 0.7926], ["O", 0.536, 0.1632, 0.7909], ["Hf", 0.9587, 0.1726, 0.7697], ["O", 0.505, 0.6575, 0.6967], ["Hf", 0.6452, 0.7412, 0.8855], ["N", 0.6441, 0.4896, 0.697], ["O", 0.6479, 0.342, 0.9611], ["O", 0.8054, 0.1088, 0.9578], ["Hf", 0.0081, 0.4435, 0.7233], ["N", 0.4259, 0.6945, 0.7516], ["O", 0.0113, 0.0287, 0.9606], ["N", 0.6424, 0.8845, 0.8566], ["Al", 0.4184, 0.2162, 0.7735], ["O", 0.4162, 0.8479, 0.8046], ["N", 0.4727, 0.4844, 0.6449], ["N", 0.8375, 0.6488, 0.6466], ["O", 0.852, 0.6857, 0.8495], ["O", 0.9591, 0.1342, 0.9152], ["N", 0.8739, 0.2342, 0.7361], ["Hf", 0.4743, 0.4013, 0.8828], ["O", 0.6848, 0.6456, 0.7456], ["Al", 0.2704, 0.9972, 0.9385], ["O", 0.6652, 0.0619, 0.9049], ["O", 0.0776, 0.2635, 0.8028], ["N", 0.3078, 0.3279, 0.6935], ["Hf", 0.0507, 0.7159, 0.7694], ["O", 0.1559, 0.3783, 0.7461], ["Al", 0.8502, 0.4927, 0.6602], ["Hf", 0.4919, 0.2124, 0.8324], ["Hf", 0.1642, 0.5186, 0.8662], ["O", 0.7913, 0.8312, 0.9167], ["O", 0.321, 0.1598, 0.6428], ["O", 0.9111, 0.5315, 0.6982], ["Al", 0.6951, 0.6707, 0.9427], ["O", 0.3171, 0.3654, 0.9102], ["O", 0.183, 0.3505, 0.6412], ["Hf", 0.3461, 0.5422, 0.9357], ["O", 0.6363, 0.3766, 0.8597], ["N", 0.9673, 0.9725, 0.6432], ["O", 0.6795, 0.7502, 0.8099], ["O", 0.3266, 0.1396, 0.7418], ["Al", 0.8336, 0.0117, 0.6609], ["Hf", 0.4777, 0.3143, 0.7109], ["O", 0.1217, 0.5839, 0.7603], ["N", 0.2867, 0.6465, 0.9607], ["O", 0.5423, 0.3637, 0.7535], ["O", 0.6778, 0.4941, 0.8041], ["O", 0.9751, 0.5021, 0.963], ["O", 0.5223, 0.2983, 0.9137], ["N", 0.7125, 0.3273, 0.6462], ["O", 0.3559, 0.6814, 0.6464], ["N", 0.4382, 0.0213, 0.8489], ["Al", 0.2641, 0.5405, 0.7664], ["O", 0.7037, 0.0752, 0.6844], ["O", 0.7153, 0.8209, 0.9643], ["O", 0.5027, 0.0349, 0.9624], ["N", 0.3881, 0.9899, 0.9084], ["Hf", 0.4559, 0.69, 0.8256], ["N", 0.1655, 0.8343, 0.9571], ["O", 0.4977, 0.1685, 0.689], ["Al", 0.5043, 0.8551, 0.6592], ["Hf", 0.3328, 0.9999, 0.6676], ["Hf", 0.7941, 0.9435, 0.8251], ["Hf", 0.1308, 0.6546, 0.9396], ["Hf", 0.8316, 0.5223, 0.8762], ["O", 0.346, 0.2039, 0.864], ["O", 0.1958, 0.3638, 0.8569], ["Al", 0.4868, 0.3451, 0.9484], ["O", 0.9925, 0.8321, 0.7463], ["Hf", 0.641, 0.6246, 0.6669], ["O", 0.8808, 0.1728, 0.6409], ["O", 0.1845, 0.5461, 0.9079], ["N", 0.0402, 0.0753, 0.7452], ["N", 0.5336, 0.5767, 0.8535], ["O", 0.8544, 0.5556, 0.7529], ["N", 0.9996, 0.994, 0.8326], ["O", 0.7241, 0.8989, 0.7298], ["O", 0.1681, 0.8535, 0.6433], ["N", 0.5109, 0.5217, 0.9569], ["O", 0.2244, 0.6199, 0.7072], ["Al", 0.3227, 0.313, 0.6542], ["N", 0.3401, 0.219, 0.8075], ["Al", 0.1641, 0.9845, 0.7362], ["Hf", 0.1546, 0.1856, 0.9323], ["O", 0.9251, 0.584, 0.9135], ["Al", 0.8212, 0.4723, 0.9439], ["Al", 0.8329, 0.181, 0.9219], ["O", 0.4847, 0.714, 0.9075], ["Al", 0.6807, 0.609, 0.829], ["N", 0.3224, 0.7185, 0.8545], ["Al", 0.0156, 0.3359, 0.6528], ["Al", 0.5817, 0.7164, 0.7333], ["Al", 0.0244, 0.8434, 0.8384], ["Al", 0.8055, 0.604, 0.7174], ["O", 0.4057, 0.8748, 0.6891], ["O", 0.1075, 0.7857, 0.8103], ["N", 0.0736, 0.372, 0.6895], ["N", 0.3277, 0.1735, 0.9574], ["Hf", 0.1728, 0.207, 0.8297], ["O", 0.6561, 0.5693, 0.9044], ["O", 0.1917, 0.3501, 0.9588], ["Hf", 0.5701, 0.149, 0.9291], ["N", 0.6648, 0.8439, 0.6494], ["Hf", 0.9968, 0.8414, 0.6648], ["Hf", 0.3517, 0.8006, 0.7291], ["Hf", 0.1066, 0.2288, 0.7118], ["Al", 0.8953, 0.918, 0.7248], ["Al", 0.6849, 0.516, 0.7676], ["O", 0.9744, 0.4926, 0.8589], ["O", 0.8549, 0.7719, 0.6996], ["Al", 0.6305, 0.1631, 0.6646], ["O", 0.1682, 0.9575, 0.6969], ["N", 0.4976, 0.0075, 0.6427], ["Hf", 0.4904, 0.917, 0.8799], ["O", 0.1706, 0.8805, 0.8596], ["O", 0.2306, 0.8635, 0.75], ["O", 0.1844, 0.0443, 0.9094], ["O", 0.0003, 0.4834, 0.6425], ["O", 0.7929, 0.3161, 0.9216], ["Al", 0.7227, 0.0633, 0.7216], ["Hf", 0.5701, 0.0061, 0.783], ["Al", 0.2892, 0.0309, 0.8806], ["O", 0.3143, 0.5434, 0.8024], ["O", 0.9349, 0.0488, 0.6943], ["O", 0.8057, 0.6196, 0.9601], ["Al", 0.8463, 0.9695, 0.9435]]}, "definitions": "The barrier for holes is the channel's valence edge less the insulator's, and that for electrons is the insulator's conduction edge less the channel's. By our own rule, the glass's valence edge passes over one filled level for every 20 anions, which in oxides usually puts it 0.2 to 0.7 eV under the highest, and with nitrogen can put it further. Its conduction edge passes over up to as many empty levels that are spread over fewer than ten atoms.", "run_times": ["r²SCAN and HSE06 on the channel's crystal (4 atoms): 11 s on 16 vCPUs (Intel Xeon).", "melt, quench and vibrations of the glass with PET-MAD, 6 runs (111 atoms): 2,237 to 5,123 s each on 4 vCPUs (AMD EPYC).", "r²SCAN relaxation of the glass in the DFT code, 6 runs (111 atoms): 168 to 415 s each on 16 vCPUs (AMD EPYC, Intel Xeon).", "levels of the glass in the DFT code, once with HSE06 and twice with dielectric-dependent PBE0, 6 runs (111 atoms): 306 to 1,129 s each on 16 vCPUs (AMD EPYC, Intel Xeon).", "melt and quench of the insulator on the channel with PET-MAD, 10 runs (297 atoms): 852 to 1,817 s each on 16 vCPUs (AMD EPYC, Intel Xeon).", "r²SCAN relaxation of the stack in the DFT code, 10 runs (387 atoms): 419 to 1,019 s each on 16 vCPUs (AMD EPYC, Intel Xeon)."]}